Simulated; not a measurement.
{"material": "amorphous In₆₆Mg₂₉Ge₅ oxide", "family": "amorphous oxide semiconductors", "design": {"base": "In", "second": "Ge", "second_percent": 5, "third": "Mg", "third_percent": 29, "fourth": null, "fourth_percent": 0}, "nominal_atomic_percent": {"Ge": 2.1, "In": 27.73, "Mg": 12.18, "O": 57.98}, "method": "One cell of this glass, which learned potentials quenched from the melt and DFT then relaxed. One cell's values scatter about the glass's. Springs kept the hot anions from pairing. So fast a quench leaves more disorder than a real glass has, and the composition may really crystallise or unmix. VASP then calculated the cells in r²SCAN+rVV10 at one k-point, without spin. A cell counts as relaxed if no force is over 0.15 eV/Å. A learned potential proposes how the ions follow a strain or a field, and directions in which it slides are pinned. That can leave one cell's modulus a fifth too high. The moduli are Voigt's averages, an upper bound. Neighbours are counted within 1.32 times the cation's usual distance to its three nearest anions, and their means are over the cations. The mean bond length averages each kind of bond's median. The formation energy is from the elements' crystals and molecules, whose runs had their own cutoff and k-meshes, with no correction. The electrons' responses are plain r²SCAN's. The spectrum is of independent electrons on a finer mesh, with the empty bands raised by HSE06's shift. Tauc's line is fitted where α is 30,000 to 200,000 per cm, and no gap is given where it ends well below the cells' lowest transitions. The index is at 633 nm, from ε∞ in a finite field, with that spectrum's dispersion.", "check_against_measurements": {"summary": "Against measurements on dense films and bulk glasses of oxides and oxynitrides, this method's mean error, and its root-mean-square error in a change, were: density 1% low and 5% (45 cases); Young's modulus 18% low and 21% (29 cases); index 1% high and 3% (34 cases); dielectric constant κ 3% low and 37% (76 cases); Tauc gap 13% low and 23% (31 cases, and 1 with no value). Over amorphous materials of all sorts, they were 1% high and 2% for 50 bond lengths, and 1% high and 13% for 53 coordination numbers. No formation energy or thermal conductivity was compared.", "properties": {"density": {"bar": "met", "least_change_taken_as_resolved": "12%"}, "Young's modulus": {"bar": "missed, with an error in a change of 21% (23% among films), against a bar of 11% and 64% for predicting no change", "least_change_taken_as_resolved": "26%"}, "refractive index": {"bar": "missed, with an error in a change of 4.1% among films, against a bar of 3.5% and 19% for predicting no change", "least_change_taken_as_resolved": "7%"}, "dielectric constant κ": {"bar": "missed, with an error in a change of 37% (45% among films), against a bar of 15% and 90% for predicting no change", "least_change_taken_as_resolved": "57%"}, "mean bond length": {"bar": "missed, with an error in a change of 2.7% among films, against a bar of 2% and 22% for predicting no change", "least_change_taken_as_resolved": "4%"}, "mean coordination number": {"bar": "missed, with an error in a change of 13% (15% among films), against a bar of 10% and 69% for predicting no change", "least_change_taken_as_resolved": "17%"}}}, "atoms_in_the_cell": {"Ge": 2, "In": 28, "Mg": 12, "O": 58}, "density_g_per_cm3": 5.863, "youngs_modulus_gpa": 102.69, "mean_coordination": 5.31, "mean_bond_length_angstrom": 2.109, "formation_energy_ev_per_atom": -2.034, "static_dielectric_constant": 12.784, "refractive_index": 2.004, "bulk_modulus_gpa": 100.913, "shear_modulus_gpa": 38.594, "electronic_dielectric_constant": 3.815, "hse06_gap_between_levels_at_gamma_ev": 2.537, "failures": [], "structure_from_the_learned_potential": {"cubic_cell_side_angstrom": 10.915, "positions_angstrom": {"Ge": [[2.038, 1.828, 7.595], [5.068, 3.862, 3.82]], "In": [[4.478, 7.474, 7.06], [7.028, 6.259, 5.145], [3.057, 8.935, 10.857], [2.129, 5.737, 8.163], [9.313, 9.325, 10.365], [10.35, 4.225, 8.652], [4.726, 6.111, 10.202], [1.648, 9.229, 8.084], [4.53, 0.501, 9.29], [5.879, 9.051, 1.399], [0.978, 9.169, 2.419], [8.346, 2.112, 6.2], [3.581, 0.928, 2.572], [7.974, 3.12, 3.111], [9.936, 7.394, 7.898], [0.095, 1.532, 3.103], [5.194, 1.286, 5.839], [3.106, 6.537, 2.196], [10.695, 5.59, 3.014], [8.604, 7.667, 2.019], [10.847, 3.81, 5.521], [8.278, 4.818, 10.83], [9.053, 1.667, 0.507], [1.779, 7.345, 5.174], [10.382, 10.707, 5.915], [5.642, 3.764, 8.179], [7.42, 10.764, 3.64], [7.512, 9.527, 6.747]], "Mg": [[2.823, 4.345, 5.291], [7.286, 6.373, 8.28], [1.733, 0.956, 10.909], [6.504, 9.014, 9.516], [0.602, 6.249, 0.267], [2.737, 3.677, 2.038], [5.326, 3.072, 0.598], [4.813, 9.33, 4.358], [7.361, 1.023, 8.782], [9.598, 7.926, 4.933], [2.259, 10.462, 5.324], [2.652, 3.637, 10.204]], "O": [[7.486, 8.22, 0.245], [9.648, 5.996, 1.088], [0.161, 8.605, 6.428], [1.506, 2.234, 9.193], [1.099, 4.932, 9.826], [9.131, 3.104, 9.875], [2.905, 7.572, 8.963], [0.118, 1.401, 0.999], [9.951, 3.68, 3.458], [5.372, 10.614, 2.637], [2.92, 8.893, 6.387], [5.647, 7.421, 8.769], [6.606, 4.692, 3.754], [1.118, 5.246, 4.665], [1.713, 3.244, 6.598], [6.209, 10.416, 5.397], [9.307, 3.798, 6.864], [8.262, 8.648, 8.59], [0.24, 7.632, 3.709], [0.099, 8.508, 9.366], [2.385, 10.44, 1.429], [0.25, 5.765, 7.288], [7.104, 8.694, 3.036], [1.707, 7.724, 0.954], [7.067, 1.906, 4.547], [1.319, 0.309, 6.944], [3.208, 2.166, 0.566], [6.471, 5.006, 9.803], [3.772, 1.492, 7.54], [8.791, 0.37, 7.293], [9.998, 9.122, 1.423], [4.986, 9.824, 10.593], [5.615, 7.776, 5.386], [3.692, 4.936, 3.517], [3.794, 4.588, 8.817], [2.531, 10.521, 9.521], [4.502, 7.491, 0.917], [2.04, 2.319, 3.263], [5.724, 2.14, 9.789], [1.448, 5.197, 1.78], [8.767, 6.488, 3.802], [8.834, 9.733, 4.94], [4.521, 3.266, 5.369], [6.283, 5.349, 6.927], [0.748, 10.548, 4.059], [7.461, 3.289, 1.124], [9.034, 5.884, 9.13], [3.8, 0.271, 4.609], [3.082, 6.076, 6.322], [10.246, 1.759, 5.168], [8.218, 0.163, 10.326], [3.949, 4.715, 0.65], [3.048, 8.151, 3.615], [6.572, 2.163, 7.276], [8.774, 1.135, 2.578], [4.969, 2.678, 2.545], [6.119, 10.445, 8.221], [8.347, 7.337, 6.43]]}}, "structure_relaxed_by_dft": {"cubic_cell_side_angstrom": 10.906, "positions_angstrom": {"Ge": [[2.038, 1.807, 7.603], [5.068, 3.806, 3.842]], "In": [[4.587, 7.303, 6.901], [7.043, 6.259, 5.066], [3.086, 8.948, 0.01], [2.118, 5.731, 8.164], [9.328, 9.355, 10.339], [10.313, 4.238, 8.614], [4.658, 6.179, 10.153], [1.729, 9.178, 8.117], [4.537, 0.546, 9.348], [5.942, 9.032, 1.408], [1.017, 9.128, 2.462], [8.341, 2.125, 6.194], [3.578, 0.913, 2.617], [7.957, 3.078, 3.1], [9.925, 7.415, 7.869], [0.104, 1.522, 3.106], [5.191, 1.235, 5.896], [3.125, 6.51, 2.209], [10.676, 5.555, 2.987], [8.682, 7.665, 1.969], [10.839, 3.784, 5.49], [8.236, 4.839, 10.781], [9.053, 1.711, 0.503], [1.71, 7.285, 5.205], [10.404, 10.711, 5.937], [5.606, 3.8, 8.156], [7.413, 10.747, 3.666], [7.537, 9.598, 6.797]], "Mg": [[2.805, 4.291, 5.274], [7.262, 6.42, 8.253], [1.725, 0.958, 0.007], [6.49, 9.05, 9.499], [0.634, 6.24, 0.258], [2.715, 3.664, 2.035], [5.305, 3.102, 0.607], [4.761, 9.313, 4.343], [7.373, 1.13, 8.826], [9.543, 7.943, 4.904], [2.258, 10.361, 5.345], [2.631, 3.636, 10.194]], "O": [[7.512, 8.21, 0.215], [9.656, 5.976, 1.041], [0.181, 8.592, 6.397], [1.496, 2.209, 9.202], [1.063, 4.9, 9.802], [9.05, 3.093, 9.797], [2.888, 7.485, 9.121], [0.131, 1.494, 0.998], [9.935, 3.65, 3.437], [5.344, 10.539, 2.678], [2.959, 8.804, 6.426], [5.616, 7.496, 8.692], [6.617, 4.623, 3.785], [1.119, 5.212, 4.637], [1.688, 3.219, 6.603], [6.174, 10.332, 5.429], [9.276, 3.848, 6.814], [8.262, 8.666, 8.584], [0.181, 7.6, 3.695], [0.111, 8.54, 9.322], [2.369, 10.454, 1.451], [0.257, 5.805, 7.257], [7.241, 8.725, 3.001], [1.734, 7.706, 0.98], [7.05, 1.857, 4.558], [1.348, 0.268, 6.965], [3.217, 2.171, 0.559], [6.438, 5.089, 9.748], [3.783, 1.503, 7.576], [8.816, 0.424, 7.331], [10.066, 9.119, 1.377], [5.008, 9.841, 10.627], [5.513, 7.646, 5.111], [3.7, 4.894, 3.517], [3.767, 4.574, 8.806], [2.557, 10.506, 9.543], [4.545, 7.488, 0.968], [2.051, 2.322, 3.292], [5.731, 2.201, 9.795], [1.447, 5.18, 1.775], [8.75, 6.455, 3.765], [8.83, 9.769, 4.989], [4.501, 3.211, 5.389], [6.159, 5.454, 6.883], [0.756, 10.538, 4.072], [7.451, 3.324, 1.114], [9.013, 5.897, 9.084], [3.779, 0.25, 4.653], [3.054, 6.012, 6.311], [10.238, 1.752, 5.172], [8.218, 0.189, 10.338], [3.929, 4.74, 0.643], [2.938, 8.156, 3.63], [6.577, 2.224, 7.273], [8.762, 1.12, 2.562], [4.993, 2.631, 2.548], [6.136, 10.534, 8.248], [8.297, 7.346, 6.413]]}}, "run_times": ["melt and quench on the learned potential PET-MAD-S 1.6 (with VASP's single points, to correct its pressure), 6 runs (100 to 102 atoms): 2,107 to 5,310 s each on 16 vCPUs (AMD EPYC, Intel Xeon).", "r²SCAN+rVV10 relaxation in VASP, 6 runs (100 to 102 atoms): 624 to 5,277 s each on 16 vCPUs (AMD EPYC, Intel Xeon).", "r²SCAN response to a field in VASP, 4 runs (100 to 102 atoms): 1,256 to 3,147 s each on 16 vCPUs (AMD EPYC).", "r²SCAN+rVV10 force constants in VASP, 4 runs (100 to 102 atoms): 1,172 to 1,910 s each on 16 vCPUs (AMD EPYC, Intel Xeon).", "r²SCAN+rVV10 elastic constants in VASP, 6 runs (100 to 102 atoms): 1,970 to 4,486 s each on 16 vCPUs (AMD EPYC).", "HSE06 levels in VASP, 4 runs (100 to 102 atoms): 195 to 313 s each on 16 vCPUs (AMD EPYC, Intel Xeon).", "r²SCAN optical spectrum in VASP, 4 runs (100 to 102 atoms): 1,021 to 1,804 s each on 16 vCPUs (AMD EPYC, Intel Xeon)."]}